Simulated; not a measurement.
{"formula": "Zn2Sn2As3N", "space_group": "C2", "property": "point defect", "of": {"defect": "Al on Zn's site"}, "method": {"name": "r²SCAN supercell at one k-point, searched from several starting structures in PBEsol, corrected for its size, and set against HSE06's band edges", "program": "VASP 6.6.1, with our DFT code for the band edges and the permittivity, and pydefect 0.10.1 for the correction", "known_error": "Twenty donors' levels were 0.15 eV from measured ones on average, but the seven deeper than 0.1 eV were 0.4 off and the worst 1.4; formation energies were 0.5 eV off for Schottky and Frenkel pairs, nearly all in halides, and a like calculation of neutral oxygen vacancies was 0.8 eV off; those tests had no host whose gap r²SCAN closes."}, "notes": ["Charges from +1 to −1 were calculated, in a supercell of 48 atoms whose images lie 10.5 Å apart. There, at one mean-value k-point, away from Γ, VASP relaxed ten defect structures with PBEsol, and then, with r²SCAN, the best at each charge that the defect held. A relaxation stops, often at its first step in the second functional, once it is predicted to gain under 4 meV more in the first or 8 meV in the second, and that gain is counted. One that runs out of steps may have up to 50 meV left. The size correction (after Kumagai and Oba) uses a static permittivity of 16 to 21 by axis, from our DFT code's perturbation theory with r²SCAN. That functional gives this crystal next to no gap, so the permittivity is a rough one, from a coarse k-mesh that avoids the points of high symmetry.", "The values leave out spin–orbit coupling."], "caution": "Some of these results are doubtful; see the notes after them.", "values": {"host_band_gap_eV": 0.28, "stable_charges": [1, 0], "further_charges_may_be_stable": true, "transition_levels": [{"charges": "+1/0", "above_valence_band_eV": 0.28, "below_conduction_band_eV": 0.0, "kind": "shallow donor"}], "formation_energy_with_fermi_level_at_valence_band_top_eV": {"+1": 1.79, "0": 2.07}, "formation_energy_with_fermi_level_in_mid_gap_eV": 1.93, "growth_for_these_energies": {"chemical_potentials_from_elements_at_0_K_eV": {"Al": -3.1, "Zn": -0.03}, "in_equilibrium_with": ["the phases into which the crystal would decompose, in its place", "elemental Sn", "solid ZnSnAs₂ from the Materials Project", "solid ZnSnN₂ from the Materials Project", "solid AlN from the Materials Project", "solid Zn₃As₂ from the Materials Project"]}}, "structure": {"cell": {"a": 12.356, "b": 5.621, "c": 5.576, "beta": 116.45}, "sites": [["Zn", "4c", 0.1066, 0, 0.8103], ["Sn", "4c", 0.1169, 0.4271, 0.3949], ["As", "2a", 0, 0.7284, 0], ["As", "4c", 0.2488, 0.7098, 0.7829], ["N", "2b", 0, 0.2142, 0.5]], "relaxed_in": "r²SCAN", "starting_structure": "a calculated one from the Open Quantum Materials Database"}, "ground_state": {"method": "r²SCAN", "program": "our DFT code", "energy_above_hull_meV_per_atom": 92, "magnetic_order": "none"}, "notes_on_the_results": {"notes": ["Aligned by the mean electrostatic potential, HSE06's valence-band top lies 0.20 eV below r²SCAN's, and its conduction-band bottom 0.08 eV above r²SCAN's, whose gap is 0.00 eV with the supercell's settings. Since its bands meet or nearly do, r²SCAN's edges needn't be the same states as HSE06's, so whatever rests on them is rough. Unless it is said below, a deep level stays put while those edges move, so its depth changes by that edge's shift.", "The level (+1/0) is shallow: no deeper state of its electron was found by a search that began in PBEsol, and a hydrogen-like model with a calculated band mass of 0.072 free-electron masses binds it by under 0.01 eV.", "At a charge of +1, it has 1 N at 1.92 Å and 3 As at 2.45 to 2.50 Å, where Zn had 1 N at 2.04 Å and 3 As at 2.45 to 2.53 Å.", "By these energies the crystal can't form from N₂ at 1000 K and 1 bar (−1.03 eV for N), so, of the growths that its competing phases allow, the one that needs the least of that gas is taken, whether or not it is the best. These energies put the crystal 92 meV per atom above its competing phases of other formulas, so it is taken as level with them, which narrows the chemical potentials' range or fixes them.", "At a charge of −1 the extra electrons spread widely from each of the search's usual starting structures that settled in PBEsol, whose conduction band lies too low. So four distorted starting structures were relaxed again at a k-point where that band lies 0.54 eV higher. The lowest structure that kept those electrons localised gave no such state back at the usual k-point, with its atoms held. A DX centre isn't ruled out.", "No growth is in equilibrium with so unstable a crystal. Its own atoms' chemical potentials are on average 0.09 eV higher than those that are used, and one element's may be many times that, which would shift the formation energies, but not the levels.", "With so narrow a gap in r²SCAN the bands are far from parabolic, so the band mass is rough, and so is a shallow level's depth. Only the nearest neighbours are listed, so longer bonds may be left out.", "The remaining notes are on the crystal's structure and ground state.", "The ground state's bands, in r²SCAN, touch or overlap only slightly, and that functional can close a real gap."]}, "run_times": {"this_property": ["Our DFT code, r²SCAN single point (8 atoms, 48 k-points): 9 s on 4 vCPUs (Intel Xeon Platinum 8488C).", "Our DFT code, HSE06 single point with band energies, 3 runs (8 atoms, 5×5×5 k-mesh): from 2.7 min (bands at 2 k-points) to 3.3 min (bands at 5 k-points) on 16 vCPUs (AMD EPYC), summing to 9.0 min.", "Our DFT code, r²SCAN single point with band energies (8 atoms, 135 k-points, bands at 4 k-points): 19 s on 4 vCPUs (Intel Xeon Platinum 8488C).", "Our DFT code, r²SCAN DFPT permittivity and Born charges with their ground state (8 atoms, 48 k-points): 7.2 min on 4 vCPUs (AMD EPYC).", "Our DFT code, r²SCAN DFPT Γ-point phonons with their ground state (8 atoms, 48 k-points): 38 min on 4 vCPUs (Intel Xeon 6975P-C).", "pydefect, finite-size charge corrections, 10 runs: 2 to 3 s each on 4 vCPUs, summing to 21 s.", "Its runs, timed or not, include those on the perfect crystal, and any on an element, but not those behind its hull of competing phases."]}}